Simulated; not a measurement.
{"formula": "Ca2PdGa5", "space_group": "Cmcm", "property": "relaxed structure and formation energy", "method": {"name": "r²SCAN", "program": "dft", "known_error": "On alloys and other crystals with few anions or none in our tests, it missed measured formation enthalpies by 0.05 eV per atom and volumes by 1.5% on average. Its competing phases and elements may have used any of our builds. Put on one zero, their energies agreed within 0.13 meV per atom in nine of ten, but about one magnetic run in fifty ended in another state."}, "notes": ["A learned potential took the relaxation's first steps, and DFT finished it. No distortion of lower symmetry was looked for, except any that an order of spins or orbitals brings, so the crystal may be unstable against one.", "The hull is built from a list of measured and predicted phases of these elements, in the same method. Most of those were relaxed by a learned potential and then loosely by DFT, which in a few left the potential's cell as it was.", "In our tests the cohesive energies of 22 transition metals missed by 0.4 eV per atom on average, and a compound carries its elements' errors in proportion.", "The states at the Fermi level are averaged over about 0.1 eV.", "A label such as Ca1 counts that element's sites, in the structure's order.", "The formation energy is relative to fcc Ca, fcc Pd (ferromagnetic in r²SCAN, unlike the real metal; the moments lower that metal by about 10 meV per Pd atom) and α-Ga.", "Our list of phases has no other structure of this formula, so none was compared."], "values": {"formation_energy_eV_per_atom": -0.559, "energy_above_hull_meV_per_atom": 75, "cohesive_energy_eV_per_atom": 3.37, "band_gap_eV": 0.0, "states_at_fermi_level_per_eV_per_atom": 0.26, "unenhanced_sommerfeld_coefficient_mJ_per_K2_per_mol_of_atoms": 0.61, "density_g_per_cm3": 5.54, "volume_Å3_per_atom": 20.05, "magnetic_order": "none", "dimensions_of_bonding": 3, "is_polar": false, "nearest_neighbours_Å": {"Pd–Ga": 2.47, "Ga–Ga": 2.56, "Ca–Ga": 3.06}, "neighbours": {"Ca1": "10 Ga (4 at 3.21, 2 at 3.32 and 4 at 3.47 Å) and 4 Pd at 3.25 Å", "Ca2": "11 Ga at 3.06 to 3.52 Å and 2 Pd at 3.14 Å", "Pd": "3 Ga (1 at 2.47 and 2 at 2.52 Å) and 6 Ca (2 at 3.14 and 4 at 3.25 Å)", "Ga1": "1 Pd at 2.47 Å, 6 Ga (2 at 2.67 and 4 at 2.96 Å) and 5 Ca (4 at 3.47 and 1 at 3.52 Å) [distorted cuboctahedron]", "Ga2": "6 Ga at 2.56 to 2.96 Å and 4 Ca (2 at 3.12, 1 at 3.27 and 1 at 3.32 Å)", "Ga3": "1 Pd at 2.52 Å, 4 Ga (2 at 2.56, 1 at 2.67 and 1 at 2.85 Å) and 4 Ca (2 at 3.06 and 2 at 3.21 Å)"}, "shortest_distances_of_other_pairs_Å": {"Ca–Ca": 3.99}, "lowest_mixture_of_other_formulas": [{"formula": "CaPdGa3", "space_group": "Cmcm", "share_of_atoms": 0.625, "formation_energy_eV_per_atom": -0.653, "structure_is_by_analogy": true}, {"formula": "CaGa2", "space_group": "P6_3/mmc", "share_of_atoms": 0.375, "formation_energy_eV_per_atom": -0.601, "structure_is_from": "the Materials Project"}], "energy_above_that_mixture_meV_per_atom": 75}, "structure": {"cell": {"a": 4.216, "b": 16.659, "c": 9.132}, "sites": [["Ca", "4a", 0, 0, 0], ["Ca", "4c", 0, 0.1962, 0.25], ["Pd", "4c", 0, 0.5561, 0.25], ["Ga", "4c", 0, 0.4078, 0.25], ["Ga", "8f", 0, 0.1902, 0.6082], ["Ga", "8f", 0, 0.3556, 0.5265]], "relaxed_in": "r²SCAN", "before_relaxation": {"source": "a calculated one from the Alexandria database", "space_group": "Cmcm", "cell": {"a": 4.258, "b": 16.721, "c": 9.284}, "sites": [["Ca", "4a", 0, 0, 0], ["Ca", "4c", 0, 0.1952, 0.25], ["Pd", "4c", 0, 0.5557, 0.25], ["Ga", "4c", 0, 0.4066, 0.25], ["Ga", "8f", 0, 0.191, 0.608], ["Ga", "8f", 0, 0.3556, 0.5278]]}}, "notes_on_the_results": {"notes": ["No moments survive from a start with parallel spins.", "Its electrons could fill whole bands, but these overlap the next by at least 1.53 eV."]}, "run_times": {"relaxation_and_ground_state": ["The learned potential PET-MAD, first guess at the structure, which DFT may not use (16 atoms): 16 s on 4 vCPUs (Intel Xeon).", "r²SCAN single point, 2 runs (16 atoms): 22 s (120 k-points, light settings) and 35 s (48 k-points, spin-polarised) on 4 vCPUs.", "r²SCAN single point, 2 runs (16 atoms): 11 s (270 k-points) and 15 s (120 k-points, spin-polarised, light settings) on 16 vCPUs (AMD EPYC).", "r²SCAN relaxation, 2 runs (16 atoms): 16 s (108 k-points, 5 steps) and 21 s (270 k-points, 4 steps) on 16 vCPUs (AMD EPYC).", "r²SCAN single point with band energies (16 atoms, 160 k-points, bands at 133 k-points): 25 s on 16 vCPUs (AMD EPYC).", "Together these used 28 vCPU-minutes."]}}